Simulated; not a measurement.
{"formula": "BaMgVF6", "space_group": "P-31c", "property": "orbital make-up of the electronic states", "method": {"name": "r²SCAN+U (U = 1 eV on V), with Löwdin's projections of the states", "program": "our DFT code", "known_error": "In our tests on eleven compounds of Cr to Ni, VASP's U, which acts on other orbitals than our DFT code's, gave the d states 1 to 9 points more of the valence edge, in one made the lowest empty state another band's, and moved the d states' centre up by up to 0.4 eV and the anion's p down by up to 0.6 in the five where those were compared, while another choice of orbitals often changes a share by 10 to 60% of itself."}, "notes": ["Our DFT code projects the states on free atoms' orbitals, made orthogonal by Löwdin's method, and our own script averages over energy, so counts and shares are approximate.", "A shell's centre is the mean energy of the middle 80% of its filled states, over all its element's atoms, and its marks are the means around their 10% and 90% points. Its count includes its share of the bonds, so a formally empty shell has one too.", "What a shell has below the lowest energy that is counted, as in the 2s bands of N, O and F, is left out, so its count can be short.", "Energies are from the valence-band top, and states are counted down to −12 eV, or −17 for Ba 5p. A shell may have gaps between its marks, so its centre is a mean and needn't be a level. Weight in a distant band can pull a mark far out, and the centre too.", "The U lowers the filled states of the shell that it acts on and raises the empty ones, so these figures depend on its size.", "The shares of the highest filled and the lowest empty state are means over any states that are degenerate with them. Those within 0.3 eV can differ, since a flatter band nearby can outweigh that state.", "The empty d shell of Ba is projected on for the shares, and not for the counts.", "The d shell of Ba is wide enough to take in part of the neighbours' states, so its weight in the filled states can be too high.", "These states are calculated without spin–orbit coupling, which would split Ba 5p.", "The remaining notes are on the crystal's structure and ground state.", "In our tests on five chlorides and bromides, the gap in r²SCAN with a U was up to 1.5 eV too narrow. We have tested no fluoride, whose gap may be several eV too narrow.", "r²SCAN+U can choose the wrong magnetic order, or give one to a crystal that really has none."], "caution": "Some of these results are doubtful; see the notes after them.", "values": {"filled_shells": {"Ba 5p": {"electrons_per_atom": 5.9, "centre_eV": -13.22, "lower_mark_eV": -13.3, "upper_mark_eV": -11.9}, "V 3d": {"electrons_per_atom": 3.4, "centre_eV": -0.77, "lower_mark_eV": -6.5, "upper_mark_eV": 0.0}, "F 2p": {"electrons_per_atom": 5.7, "centre_eV": -6.17, "lower_mark_eV": -7.2, "upper_mark_eV": -5.4}}, "shares_within_0.3_eV_of_the_valence_band_top_percent": {"V 3d": 92, "F 2p": 7, "the rest": 1}, "shares_within_0.3_eV_of_the_conduction_band_bottom_percent": {"Ba 5d": 2, "F 2p": 1, "the rest": 96}, "shares_of_the_highest_filled_state_percent": {"V 3d": 91, "F 2p": 9, "the rest": 1}, "shares_of_the_lowest_empty_state_percent": {"Ba 5d": 2, "the rest": 98}, "other_spins_edge_below_the_valence_band_top_eV": 5.19, "other_spins_edge_above_the_conduction_band_bottom_eV": 0.2, "top_and_bottom_have_opposite_spins": false}, "structure": {"cell": {"a": 5.41, "c": 11.091}, "sites": [["Ba", "2b", 0, 0, 0], ["Mg", "2c", "1/3", "2/3", 0.25], ["V", "2d", "2/3", "1/3", 0.25], ["F", "12i", 0.0132, 0.3782, 0.1498]], "relaxed_in": "r²SCAN+U (U = 1 eV on V)", "starting_structure": "a calculated one from the Alexandria database"}, "ground_state": {"method": "r²SCAN+U", "program": "our DFT code", "energy_above_hull_meV_per_atom": 30, "magnetic_order": "ferromagnetic", "kind_of_order_is_decided_in_this_method": false}, "notes_on_the_results": {"notes": ["The highest energy at which Ba 5p holds most of the states is −13.12 eV, and the next band begins 5.35 eV above that.", "The rest of the states lies in shells that aren't named, such as most elements' outer s, or in no orbital, as between the atoms. At the conduction-band bottom it is so large that the named shells are a poor description. Most metals' empty p shells aren't projected on, so their neighbours' counts and shares take in part of that weight.", "The remaining notes are on the crystal's structure and ground state.", "The magnetic order is undecided, since the lowest states are too close to rank with confidence.", "The gap depends on the order: in r²SCAN+U and on the same k-points, another state, with opposed spins and no net moment, has a gap that is 0.10 eV wider."]}, "run_times": {"this_property": ["Our DFT code, r²SCAN+U single point with density of states, 2 runs (18 atoms, 108 k-points, 720-point k-mesh for the density of states, spin-polarised): 33 to 35 s each on 16 vCPUs (AMD EPYC).", "Of these, the runs added for the analysis of the shells (methods run: r²SCAN+U) used 8.8 vCPU-minutes.", "Of these, the runs added for the analysis of the band edges (methods run: r²SCAN+U) used 9.3 vCPU-minutes.", "A calculation may also rest on runs that weren't added for it."]}}